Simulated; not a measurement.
{"formula": "Na3Mn3CrS8", "space_group": "R-3m", "property": "orbital make-up of the electronic states", "method": {"name": "r²SCAN, with Löwdin's projections of the states", "program": "our DFT code", "known_error": "In our tests on 61 crystals, our DFT code and VASP agreed within 0.05 eV on a centre and 1 point on a share nine times in ten, but another choice of orbitals often changes a share by 10 to 60% of itself, and typically moves a centre by 0.1 eV, or by 0.3 for an early metal's d and 0.7 for a metal's p."}, "notes": ["Our DFT code projects the states on free atoms' orbitals, made orthogonal by Löwdin's method, and our own script averages over energy, so counts and shares are approximate.", "A shell's centre is the mean energy of the middle 80% of its filled states, over all its element's atoms, and its marks are the means around their 10% and 90% points. Its count includes its share of the bonds, so a formally empty shell has one too.", "Energies are from the Fermi level, and states are counted down to −12 eV, or −17 for Cr 3d and S 3p. A shell may have gaps between its marks, so its centre is a mean and needn't be a level. Weight in a distant band can pull a mark far out, and the centre too.", "Densities of states are of both spins, and are converged to about 5%, except beside narrow peaks and in dips. Those at the Fermi level are averaged over about 0.1 eV, so beside a steep edge they take in its tail.", "The rest of the states lies in shells that aren't named, such as most elements' outer s, or in no orbital, as between the atoms. Most metals' empty p shells aren't projected on, so their neighbours' counts and shares take in part of that weight.", "The remaining notes are on the crystal's structure and ground state.", "Without a U, r²SCAN can turn an insulating sulfide or selenide with moments into a metal, as r²SCAN did GaV₄S₈ in our tests, though most such metals had no gap in HSE06 either.", "r²SCAN can give a metal moments that are too large, or that the real one lacks, and can choose the wrong order."], "structure": {"cell": {"a": 7.051, "c": 19.925}, "sites": [["Na", "9d", 0.5, 0, 0.5], ["Mn", "9e", 0.5, 0, 0], ["Cr", "3a", 0, 0, 0], ["S", "6c", 0, 0, 0.2637], ["S", "18h", 0.1671, 0.8329, 0.0652]], "relaxed_in": "r²SCAN", "starting_structure": "a calculated one from the Alexandria database"}, "values": {"filled_shells": {"Mn 3d": {"electrons_per_atom": 5.2, "centre_eV": -3.76, "lower_mark_eV": -5.1, "upper_mark_eV": -2.0}, "Cr 3d": {"electrons_per_atom": 4.7, "centre_eV": -2.51, "lower_mark_eV": -5.8, "upper_mark_eV": -1.1}, "S 3p": {"electrons_per_atom": 4.9, "centre_eV": -3.31, "lower_mark_eV": -5.2, "upper_mark_eV": -1.4}}, "states_at_the_fermi_level_per_eV_per_atom": 0.31, "mean_states_per_eV_per_atom_in_ranges_from_the_fermi_level": {"−1.5 to 0 eV": 0.3, "−0.3 to 0 eV": 0.33, "0 to 0.3 eV": 0.34, "0 to 1.5 eV": 0.33}, "shares_at_the_fermi_level_percent": {"S 3p": 58, "Mn 3d": 32, "Cr 3d": 3, "the rest": 7}, "states_at_the_fermi_level_per_eV_per_atom_of_its_element": {"Mn 3d": 0.49, "Cr 3d": 0.13, "S 3p": 0.33}}, "ground_state": {"method": "r²SCAN", "program": "our DFT code", "energy_above_hull_meV_per_atom": 26, "magnetic_order": "ferromagnetic"}, "notes_on_the_results": {"notes": ["Within 1.5 eV of the Fermi level the density of states, per eV and atom and averaged over about 0.1 eV, is highest (0.58) at +1.45 eV. Within 1.5 eV of the Fermi level it is lowest (0.041) at −0.60 eV."]}, "run_times": {"this_property": ["Our DFT code, r²SCAN single point with density of states (15 atoms, 6×6×6 k-mesh, 11×11×11 k-mesh for the density of states, spin-polarised): 75 s on 16 vCPUs (Intel Xeon)."]}}